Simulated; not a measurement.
{"material": "amorphous Al₀.₇Y₀.₃O₀.₉₁N₀.₃₉ on 4H-SiC", "family": "amorphous insulators on GaN and silicon carbide", "design": {"channel": "4H-SiC", "host": "Al", "guest": "Y", "share": 0.3, "nitrogen": 0.3}, "what": "one periodic stack of amorphous Al₀.₇Y₀.₃O₀.₉₁N₀.₃₉ and 4H-SiC(0001), with two interfaces", "formula": "Al35Y15C120H24N22O54Si120", "method": "Quenched from the melt with the learned potential PET-MAD, and partly relaxed in r²SCAN with the channel's inner planes held. The barriers use this stack's line-up, HSE06 edges for the channel, and dielectric-dependent PBE0 edges for the vibrating glass. The channel is two mirrored halves, whose backs are capped with hydrogen and face each other across a gap.", "check_against_measurements": {"summary": "Barriers for holes were compared with 18 photoemission values from three groups, mostly of simple oxides on GaN. A change of insulator within one group's values was 0.63 eV off, against 1.03 eV for predicting no change, but among the metal oxides alone it was hardly better than predicting no change. Barriers for electrons failed the same check (1.6 eV off, no better than no change), and oxynitrides, the interface's own dipole and the other properties are unchecked.", "properties": {"barrier for holes": {"bar": "missed, with an error in a change of 0.63 eV, where 0.5 was allowed and predicting no change gives 1.03", "least_change_taken_as_resolved": "0.65 eV"}}, "failed": {"barrier for electrons": "an error in a change of 1.63 eV, against a bar of 0.50 and 1.60 for predicting no change"}}, "known_limit": "Against 12 measured cases on GaN and SiC, ten of this method's conduction edges were within about 0.8 eV, as often high as low. MgO's was about 3 eV too low, and that of an oxide of Al and Ti 1.5 eV too high. So a change in the barrier for electrons between insulators was no better than predicting none.", "caveats": ["By our own rule, a cell is partly crystallised if its cations' strongest Bragg peak is over half a perfect crystal's. Glassy ones have 0.15 to 0.4 of it, and some lie between.", "The hybrid's gaps of these glasses can miss those of real films by about 2 eV either way. Silica's is 9.9 eV against a measured 8.9 (Afanas'ev and Stesmans, 2000), and MgO's barriers on GaN are 2.3 eV for holes and 0.1 for electrons, against a measured 1.2 and 2.8 (Supardan and colleagues, 2019)."], "against_photoemission": "This very pair wasn't compared. In the check's Al₂O₃ on 4H-SiC, the insulator's conduction edge over the channel's valence edge is 0.82 eV below one group's measured value, and the barrier for holes is 0.71 eV above one group's measured value. Nitrogen moves the valence edge, and this design may miss by another amount.", "quench_ps": 13.8, "partly_crystallised": false, "strongest_bragg_peak_of_the_cations": 0.376, "barriers_ev": {"electrons": 0.382, "holes": 1.489}, "r2scan_gap_at_one_k_point_ev": 1.858, "largest_force_left_ev_angstrom": 0.126, "structure_from_learned_potential": {"lattice_angstrom": [[9.228, 5.328, 0.0], [-9.228, 5.328, 0.0], [0.0, 0.0, 45.453]], "sites_fractional": [["Si", 0.001, 0.5035, 0.6017], ["Si", 0.1663, 0.8389, 0.6037], ["Si", 0.997, 0.0004, 0.6032], ["Si", 0.1655, 0.3386, 0.6017], ["Si", 0.3327, 0.6717, 0.6017], ["Si", 0.3351, 0.1687, 0.6029], ["Si", 0.4934, 0.4995, 0.6046], ["Si", 0.6665, 0.8375, 0.6018], ["Si", 0.4993, 0.0046, 0.6018], ["Si", 0.6643, 0.3333, 0.6027], ["Si", 0.834, 0.6697, 0.6035], ["Si", 0.8342, 0.1702, 0.6024], ["C", 0.1659, 0.671, 0.589], ["C", 0.3327, 0.0025, 0.5887], ["C", 0.1662, 0.1687, 0.5903], ["C", 0.3321, 0.5038, 0.5887], ["C", 0.4995, 0.8372, 0.5887], ["C", 0.4993, 0.3362, 0.5895], ["C", 0.6648, 0.6668, 0.5904], ["C", 0.834, 0.0026, 0.5887], ["C", 0.6664, 0.1692, 0.5886], ["C", 0.8322, 0.5016, 0.5899], ["C", 0.9985, 0.8355, 0.5893], ["C", 0.9998, 0.337, 0.5883], ["Si", 0.1665, 0.6675, 0.5474], ["Si", 0.3331, 0.0003, 0.5474], ["Si", 0.1666, 0.1668, 0.5478], ["Si", 0.3333, 0.5007, 0.5473], ["Si", 0.4999, 0.8341, 0.5472], ["Si", 0.4998, 0.3339, 0.5477], ["Si", 0.6663, 0.6663, 0.548], ["Si", 0.8336, 0.0003, 0.5473], ["Si", 0.6664, 0.167, 0.5473], ["Si", 0.8329, 0.5002, 0.5476], ["Si", 0.9995, 0.8337, 0.5477], ["Si", 1.0, 0.3341, 0.547], ["C", 0.1667, 0.5, 0.5338], ["C", 0.3333, 0.8333, 0.5338], ["C", 0.1667, 1.0, 0.5338], ["C", 0.3333, 0.3333, 0.5338], ["C", 0.5, 0.6667, 0.5338], ["C", 0.5, 0.1667, 0.5338], ["C", 0.6667, 0.5, 0.5338], ["C", 0.8333, 0.8333, 0.5338], ["C", 0.6667, 1.0, 0.5338], ["C", 0.8333, 0.3333, 0.5338], ["C", 0.0, 0.6667, 0.5338], ["C", 0.0, 0.1667, 0.5338], ["Si", 0.1667, 0.5, 0.4921], ["Si", 0.3333, 0.8333, 0.4921], ["Si", 0.1667, 1.0, 0.4921], ["Si", 0.3333, 0.3333, 0.4921], ["Si", 0.5, 0.6667, 0.4921], ["Si", 0.5, 0.1667, 0.4921], ["Si", 0.6667, 0.5, 0.4921], ["Si", 0.8333, 0.8333, 0.4921], ["Si", 0.6667, 1.0, 0.4921], ["Si", 0.8333, 0.3333, 0.4921], ["Si", 0.0, 0.6667, 0.4921], ["Si", 0.0, 0.1667, 0.4921], ["C", 0.1667, 0.6667, 0.4782], ["C", 0.3333, 0.0, 0.4782], ["C", 0.1667, 0.1667, 0.4782], ["C", 0.3333, 0.5, 0.4782], ["C", 0.5, 0.8333, 0.4782], ["C", 0.5, 0.3333, 0.4782], ["C", 0.6667, 0.6667, 0.4782], ["C", 0.8333, 0.0, 0.4782], ["C", 0.6667, 0.1667, 0.4782], ["C", 0.8333, 0.5, 0.4782], ["C", 0.0, 0.8333, 0.4782], ["C", 0.0, 0.3333, 0.4782], ["Si", 0.1667, 0.6667, 0.4367], ["Si", 0.3333, 0.0, 0.4367], ["Si", 0.1667, 0.1667, 0.4367], ["Si", 0.3333, 0.5, 0.4367], ["Si", 0.5, 0.8333, 0.4367], ["Si", 0.5, 0.3333, 0.4367], ["Si", 0.6667, 0.6667, 0.4367], ["Si", 0.8333, 0.0, 0.4367], ["Si", 0.6667, 0.1667, 0.4367], ["Si", 0.8333, 0.5, 0.4367], ["Si", 0.0, 0.8333, 0.4367], ["Si", 0.0, 0.3333, 0.4367], ["C", 1.0, 0.5, 0.423], ["C", 0.1667, 0.8333, 0.423], ["C", 0.0, 0.0, 0.423], ["C", 0.1667, 0.3333, 0.423], ["C", 0.3333, 0.6667, 0.423], ["C", 0.3333, 0.1667, 0.423], ["C", 0.5, 0.5, 0.423], ["C", 0.6667, 0.8333, 0.423], ["C", 0.5, 1.0, 0.423], ["C", 0.6667, 0.3333, 0.423], ["C", 0.8333, 0.6667, 0.423], ["C", 0.8333, 0.1667, 0.423], ["Si", 1.0, 0.5, 0.3813], ["Si", 0.1667, 0.8333, 0.3813], ["Si", 0.0, 0.0, 0.3813], ["Si", 0.1667, 0.3333, 0.3813], ["Si", 0.3333, 0.6667, 0.3813], ["Si", 0.3333, 0.1667, 0.3813], ["Si", 0.5, 0.5, 0.3813], ["Si", 0.6667, 0.8333, 0.3813], ["Si", 0.5, 1.0, 0.3813], ["Si", 0.6667, 0.3333, 0.3813], ["Si", 0.8333, 0.6667, 0.3813], ["Si", 0.8333, 0.1667, 0.3813], ["C", 0.1667, 0.6667, 0.3675], ["C", 0.3333, 0.0, 0.3675], ["C", 0.1667, 0.1667, 0.3675], ["C", 0.3333, 0.5, 0.3675], ["C", 0.5, 0.8333, 0.3675], ["C", 0.5, 0.3333, 0.3675], ["C", 0.6667, 0.6667, 0.3675], ["C", 0.8333, 0.0, 0.3675], ["C", 0.6667, 0.1667, 0.3675], ["C", 0.8333, 0.5, 0.3675], ["C", 0.0, 0.8333, 0.3675], ["C", 0.0, 0.3333, 0.3675], ["H", 0.1667, 0.6667, 0.3439], ["H", 0.3333, 0.0, 0.3439], ["H", 0.1667, 0.1667, 0.3439], ["H", 0.3333, 0.5, 0.3439], ["H", 0.5, 0.8333, 0.3439], ["H", 0.5, 0.3333, 0.3439], ["H", 0.6667, 0.6667, 0.3439], ["H", 0.8333, 0.0, 0.3439], ["H", 0.6667, 0.1667, 0.3439], ["H", 0.8333, 0.5, 0.3439], ["H", 0.0, 0.8333, 0.3439], ["H", 0.0, 0.3333, 0.3439], ["Si", 0.9986, 0.5007, 0.9989], ["Si", 0.169, 0.8365, 0.0017], ["Si", 0.0008, 0.0001, 0.9973], ["Si", 0.1637, 0.335, 0.9994], ["Si", 0.3296, 0.6663, 0.9985], ["Si", 0.3354, 0.1711, 0.9981], ["Si", 0.4986, 0.5048, 0.9999], ["Si", 0.6661, 0.8353, 0.9991], ["Si", 0.5029, 0.0061, 0.0006], ["Si", 0.6672, 0.3383, 0.0017], ["Si", 0.832, 0.6682, 0.9995], ["Si", 0.8326, 0.1684, 0.9981], ["C", 0.166, 0.6682, 0.0142], ["C", 0.3357, 0.0054, 0.0133], ["C", 0.1668, 0.168, 0.0117], ["C", 0.3302, 0.5005, 0.0135], ["C", 0.4992, 0.8354, 0.0125], ["C", 0.4982, 0.336, 0.0137], ["C", 0.666, 0.6699, 0.0136], ["C", 0.8343, 0.0014, 0.0125], ["C", 0.6685, 0.17, 0.0142], ["C", 0.8339, 0.5032, 0.014], ["C", 0.0009, 0.8366, 0.0138], ["C", 0.9983, 0.3339, 0.0134], ["Si", 0.1664, 0.6664, 0.0553], ["Si", 0.3339, 0.0013, 0.0553], ["Si", 0.1665, 0.1667, 0.0545], ["Si", 0.3322, 0.4998, 0.0551], ["Si", 0.4999, 0.8334, 0.0549], ["Si", 0.4991, 0.3336, 0.0553], ["Si", 0.6669, 0.6675, 0.0551], ["Si", 0.8339, 0.0001, 0.0546], ["Si", 0.6676, 0.1671, 0.0555], ["Si", 0.834, 0.501, 0.0553], ["Si", 0.9997, 0.834, 0.0552], ["Si", 0.9997, 0.3335, 0.0549], ["C", 0.1667, 0.5, 0.0691], ["C", 0.3333, 0.8333, 0.0691], ["C", 0.1667, 1.0, 0.0691], ["C", 0.3333, 0.3333, 0.0691], ["C", 0.5, 0.6667, 0.0691], ["C", 0.5, 0.1667, 0.0691], ["C", 0.6667, 0.5, 0.0691], ["C", 0.8333, 0.8333, 0.0691], ["C", 0.6667, 1.0, 0.0691], ["C", 0.8333, 0.3333, 0.0691], ["C", 0.0, 0.6667, 0.0691], ["C", 0.0, 0.1667, 0.0691], ["Si", 0.1667, 0.5, 0.1108], ["Si", 0.3333, 0.8333, 0.1108], ["Si", 0.1667, 1.0, 0.1108], ["Si", 0.3333, 0.3333, 0.1108], ["Si", 0.5, 0.6667, 0.1108], ["Si", 0.5, 0.1667, 0.1108], ["Si", 0.6667, 0.5, 0.1108], ["Si", 0.8333, 0.8333, 0.1108], ["Si", 0.6667, 1.0, 0.1108], ["Si", 0.8333, 0.3333, 0.1108], ["Si", 0.0, 0.6667, 0.1108], ["Si", 0.0, 0.1667, 0.1108], ["C", 0.1667, 0.6667, 0.1247], ["C", 0.3333, 0.0, 0.1247], ["C", 0.1667, 0.1667, 0.1247], ["C", 0.3333, 0.5, 0.1247], ["C", 0.5, 0.8333, 0.1247], ["C", 0.5, 0.3333, 0.1247], ["C", 0.6667, 0.6667, 0.1247], ["C", 0.8333, 0.0, 0.1247], ["C", 0.6667, 0.1667, 0.1247], ["C", 0.8333, 0.5, 0.1247], ["C", 0.0, 0.8333, 0.1247], ["C", 0.0, 0.3333, 0.1247], ["Si", 0.1667, 0.6667, 0.1662], ["Si", 0.3333, 0.0, 0.1662], ["Si", 0.1667, 0.1667, 0.1662], ["Si", 0.3333, 0.5, 0.1662], ["Si", 0.5, 0.8333, 0.1662], ["Si", 0.5, 0.3333, 0.1662], ["Si", 0.6667, 0.6667, 0.1662], ["Si", 0.8333, 0.0, 0.1662], ["Si", 0.6667, 0.1667, 0.1662], ["Si", 0.8333, 0.5, 0.1662], ["Si", 0.0, 0.8333, 0.1662], ["Si", 0.0, 0.3333, 0.1662], ["C", 1.0, 0.5, 0.1799], ["C", 0.1667, 0.8333, 0.1799], ["C", 0.0, 0.0, 0.1799], ["C", 0.1667, 0.3333, 0.1799], ["C", 0.3333, 0.6667, 0.1799], ["C", 0.3333, 0.1667, 0.1799], ["C", 0.5, 0.5, 0.1799], ["C", 0.6667, 0.8333, 0.1799], ["C", 0.5, 1.0, 0.1799], ["C", 0.6667, 0.3333, 0.1799], ["C", 0.8333, 0.6667, 0.1799], ["C", 0.8333, 0.1667, 0.1799], ["Si", 1.0, 0.5, 0.2216], ["Si", 0.1667, 0.8333, 0.2216], ["Si", 0.0, 0.0, 0.2216], ["Si", 0.1667, 0.3333, 0.2216], ["Si", 0.3333, 0.6667, 0.2216], ["Si", 0.3333, 0.1667, 0.2216], ["Si", 0.5, 0.5, 0.2216], ["Si", 0.6667, 0.8333, 0.2216], ["Si", 0.5, 1.0, 0.2216], ["Si", 0.6667, 0.3333, 0.2216], ["Si", 0.8333, 0.6667, 0.2216], ["Si", 0.8333, 0.1667, 0.2216], ["C", 0.1667, 0.6667, 0.2355], ["C", 0.3333, 0.0, 0.2355], ["C", 0.1667, 0.1667, 0.2355], ["C", 0.3333, 0.5, 0.2355], ["C", 0.5, 0.8333, 0.2355], ["C", 0.5, 0.3333, 0.2355], ["C", 0.6667, 0.6667, 0.2355], ["C", 0.8333, 0.0, 0.2355], ["C", 0.6667, 0.1667, 0.2355], ["C", 0.8333, 0.5, 0.2355], ["C", 0.0, 0.8333, 0.2355], ["C", 0.0, 0.3333, 0.2355], ["H", 0.1667, 0.6667, 0.259], ["H", 0.3333, 0.0, 0.259], ["H", 0.1667, 0.1667, 0.259], ["H", 0.3333, 0.5, 0.259], ["H", 0.5, 0.8333, 0.259], ["H", 0.5, 0.3333, 0.259], ["H", 0.6667, 0.6667, 0.259], ["H", 0.8333, 0.0, 0.259], ["H", 0.6667, 0.1667, 0.259], ["H", 0.8333, 0.5, 0.259], ["H", 0.0, 0.8333, 0.259], ["H", 0.0, 0.3333, 0.259], ["O", 0.1198, 0.646, 0.8002], ["Y", 0.9358, 0.4523, 0.7822], ["O", 0.6169, 0.6277, 0.7739], ["N", 0.4412, 0.7791, 0.787], ["N", 0.323, 0.1417, 0.879], ["Al", 0.9861, 0.1644, 0.9451], ["N", 0.3079, 0.6042, 0.852], ["Al", 0.6738, 0.1864, 0.9487], ["N", 0.1661, 0.1782, 0.6826], ["O", 0.6049, 0.1983, 0.9138], ["Al", 0.0116, 0.6867, 0.6636], ["O", 0.0398, 0.7439, 0.9149], ["O", 0.6698, 0.8335, 0.9617], ["N", 0.3095, 0.521, 0.6862], ["Al", 0.6231, 0.7991, 0.7766], ["Al", 0.6026, 0.1919, 0.7819], ["Al", 0.8632, 0.6588, 0.9007], ["N", 0.996, 0.0009, 0.9577], ["O", 0.5559, 0.0547, 0.854], ["Al", 0.8085, 0.8553, 0.833], ["O", 0.2786, 0.8754, 0.8443], ["N", 0.1685, 0.5003, 0.9049], ["Y", 0.0976, 0.3106, 0.729], ["Y", 0.1365, 0.1192, 0.8473], ["O", 0.5079, 0.7303, 0.8972], ["N", 0.473, 0.4951, 0.6422], ["Al", 0.8247, 0.828, 0.9478], ["Y", 0.7077, 0.3199, 0.7243], ["Al", 0.0321, 0.3244, 0.8868], ["O", 0.9962, 0.9995, 0.6403], ["Al", 0.3244, 0.8488, 0.6653], ["O", 0.4974, 0.505, 0.9644], ["Y", 0.2053, 0.9972, 0.9297], ["O", 0.4284, 0.7707, 0.7284], ["Al", 0.1511, 0.5106, 0.6643], ["O", 0.3327, 0.6773, 0.6384], ["O", 0.7011, 0.8895, 0.7419], ["N", 0.8376, 0.1737, 0.6394], ["Y", 0.469, 0.8346, 0.9361], ["O", 0.8448, 0.6711, 0.6404], ["O", 0.9871, 0.8224, 0.6867], ["N", 0.5366, 0.2936, 0.7627], ["O", 0.8453, 0.4833, 0.6838], ["O", 0.1607, 0.3484, 0.6383], ["O", 0.8579, 0.3129, 0.879], ["O", 0.8467, 0.5463, 0.7483], ["Y", 0.3398, 0.1478, 0.7296], ["Al", 0.2528, 0.6198, 0.7807], ["Al", 0.6723, 0.77, 0.8823], ["O", 0.9833, 0.891, 0.8393], ["Y", 0.6561, 0.5112, 0.6718], ["N", 0.1473, 0.5546, 0.7453], ["Al", 0.1607, 0.5013, 0.9459], ["O", 0.6593, 0.3241, 0.6394], ["Al", 0.9651, 0.9904, 0.78], ["O", 0.2365, 0.4562, 0.7942], ["O", 0.1671, 0.8377, 0.9649], ["O", 0.4337, 0.4467, 0.8924], ["O", 0.9627, 0.1037, 0.7525], ["O", 0.5131, 0.8589, 0.6782], ["O", 0.1437, 0.3309, 0.9619], ["O", 0.6583, 0.3277, 0.9655], ["Al", 0.7144, 0.3375, 0.8895], ["Al", 0.4389, 0.33, 0.8654], ["O", 0.7547, 0.2568, 0.8048], ["N", 0.0555, 0.2787, 0.8473], ["Al", 0.4266, 0.8959, 0.7561], ["O", 0.6262, 0.3768, 0.8575], ["N", 0.7839, 0.9331, 0.7991], ["O", 0.517, 0.0238, 0.9638], ["O", 0.695, 0.6756, 0.8503], ["Al", 0.0065, 0.6739, 0.952], ["Y", 0.0667, 0.7347, 0.7307], ["Al", 0.9919, 0.167, 0.6645], ["O", 0.8713, 0.2786, 0.7453], ["Al", 0.7828, 0.0817, 0.7532], ["O", 0.0138, 0.1766, 0.9071], ["N", 0.8268, 0.1676, 0.9599], ["O", 0.9136, 0.6162, 0.8659], ["Y", 0.1476, 0.8668, 0.8026], ["N", 0.1693, 0.6832, 0.6859], ["O", 0.5174, 0.2977, 0.6935], ["Al", 0.8373, 0.8494, 0.6733], ["O", 0.137, 0.0754, 0.7982], ["O", 0.6725, 0.1719, 0.6819], ["O", 0.9473, 0.8147, 0.7696], ["Y", 0.4624, 0.8248, 0.8363], ["O", 0.8065, 0.559, 0.8062], ["N", 0.6003, 0.0671, 0.7551], ["Al", 0.3931, 0.0182, 0.8723], ["N", 0.8435, 0.6793, 0.962], ["Al", 0.3506, 0.5555, 0.8885], ["Al", 0.8376, 0.3277, 0.6631], ["Y", 0.5171, 0.3731, 0.9347], ["O", 0.3317, 0.8906, 0.9027], ["O", 0.286, 0.305, 0.745], ["O", 0.0057, 0.507, 0.6389], ["Y", 0.4159, 0.3986, 0.7828], ["O", 0.3502, 0.3487, 0.8332], ["O", 0.8, 0.7839, 0.9081], ["O", 0.7261, 0.9216, 0.8588], ["Al", 0.2685, 0.6282, 0.7137], ["N", 0.0067, 0.5111, 0.9613], ["O", 0.501, 0.0128, 0.6388], ["Y", 0.7922, 0.1522, 0.8427], ["O", 0.0013, 0.3365, 0.6823], ["N", 0.1671, 0.8469, 0.6411], ["N", 0.3221, 0.6569, 0.9612], ["Al", 0.1783, 0.0204, 0.6634], ["O", 0.339, 0.1707, 0.9608], ["O", 0.8289, 0.01, 0.6826], ["N", 0.6518, 0.7079, 0.6876], ["O", 0.3385, 0.0143, 0.6836], ["O", 0.6624, 0.8447, 0.6378], ["N", 0.2608, 0.9134, 0.7545], ["Al", 0.6778, 0.0164, 0.6609], ["Al", 0.3004, 0.3605, 0.6661], ["Al", 0.5039, 0.1665, 0.665], ["O", 0.343, 0.1645, 0.6394], ["Al", 0.7608, 0.5515, 0.843], ["O", 0.73, 0.4856, 0.9098], ["Al", 0.7877, 0.6363, 0.7735], ["Al", 0.2267, 0.4307, 0.8328], ["Y", 0.1506, 0.6835, 0.8768], ["Al", 0.4854, 0.6669, 0.6621], ["Al", 0.5951, 0.8152, 0.7106]]}, "structure_after_r2scan": {"lattice_angstrom": [[9.228, 5.328, 0.0], [-9.228, 5.328, 0.0], [0.0, 0.0, 45.453]], "sites_fractional": [["Si", 0.0011, 0.4995, 0.602], ["Si", 0.1662, 0.8361, 0.6045], ["Si", 0.0012, 0.0004, 0.6029], ["Si", 0.1671, 0.3361, 0.6016], ["Si", 0.3327, 0.6687, 0.6019], ["Si", 0.3377, 0.1675, 0.6023], ["Si", 0.4949, 0.4969, 0.6049], ["Si", 0.6657, 0.8335, 0.6024], ["Si", 0.4997, 0.001, 0.6021], ["Si", 0.6655, 0.3298, 0.6028], ["Si", 0.8358, 0.6662, 0.604], ["Si", 0.8343, 0.1655, 0.6028], ["C", 0.1659, 0.6684, 0.5895], ["C", 0.3331, 0.9996, 0.5889], ["C", 0.1692, 0.1684, 0.5896], ["C", 0.3333, 0.5019, 0.5888], ["C", 0.4993, 0.8342, 0.5887], ["C", 0.5014, 0.3346, 0.5895], ["C", 0.6662, 0.6646, 0.5909], ["C", 0.8342, 0.9989, 0.5891], ["C", 0.667, 0.1658, 0.5888], ["C", 0.833, 0.4983, 0.5898], ["C", 0.9996, 0.8333, 0.5896], ["C", 0.0002, 0.3336, 0.5886], ["Si", 0.1665, 0.6672, 0.5476], ["Si", 0.333, 0.9996, 0.5475], ["Si", 0.1672, 0.1669, 0.5476], ["Si", 0.3335, 0.5004, 0.5474], ["Si", 0.4997, 0.8336, 0.5473], ["Si", 0.5003, 0.3338, 0.5477], ["Si", 0.6666, 0.666, 0.5483], ["Si", 0.8335, 0.9995, 0.5476], ["Si", 0.6666, 0.1664, 0.5474], ["Si", 0.833, 0.4995, 0.5477], ["Si", 0.9997, 0.8332, 0.5478], ["Si", 0.9999, 0.3334, 0.5472], ["C", 0.1667, 0.5, 0.5338], ["C", 0.3333, 0.8333, 0.5338], ["C", 0.1667, 1.0, 0.5338], ["C", 0.3333, 0.3333, 0.5338], ["C", 0.5, 0.6667, 0.5338], ["C", 0.5, 0.1667, 0.5338], ["C", 0.6667, 0.5, 0.5338], ["C", 0.8333, 0.8333, 0.5338], ["C", 0.6667, 1.0, 0.5338], ["C", 0.8333, 0.3333, 0.5338], ["C", 0.0, 0.6667, 0.5338], ["C", 0.0, 0.1667, 0.5338], ["Si", 0.1667, 0.5, 0.4921], ["Si", 0.3333, 0.8333, 0.4921], ["Si", 0.1667, 1.0, 0.4921], ["Si", 0.3333, 0.3333, 0.4921], ["Si", 0.5, 0.6667, 0.4921], ["Si", 0.5, 0.1667, 0.4921], ["Si", 0.6667, 0.5, 0.4921], ["Si", 0.8333, 0.8333, 0.4921], ["Si", 0.6667, 1.0, 0.4921], ["Si", 0.8333, 0.3333, 0.4921], ["Si", 0.0, 0.6667, 0.4921], ["Si", 0.0, 0.1667, 0.4921], ["C", 0.1667, 0.6667, 0.4782], ["C", 0.3333, 0.0, 0.4782], ["C", 0.1667, 0.1667, 0.4782], ["C", 0.3333, 0.5, 0.4782], ["C", 0.5, 0.8333, 0.4782], ["C", 0.5, 0.3333, 0.4782], ["C", 0.6667, 0.6667, 0.4782], ["C", 0.8333, 0.0, 0.4782], ["C", 0.6667, 0.1667, 0.4782], ["C", 0.8333, 0.5, 0.4782], ["C", 0.0, 0.8333, 0.4782], ["C", 0.0, 0.3333, 0.4782], ["Si", 0.1667, 0.6667, 0.4367], ["Si", 0.3333, 0.0, 0.4367], ["Si", 0.1667, 0.1667, 0.4367], ["Si", 0.3333, 0.5, 0.4367], ["Si", 0.5, 0.8333, 0.4367], ["Si", 0.5, 0.3333, 0.4367], ["Si", 0.6667, 0.6667, 0.4367], ["Si", 0.8333, 0.0, 0.4367], ["Si", 0.6667, 0.1667, 0.4367], ["Si", 0.8333, 0.5, 0.4367], ["Si", 0.0, 0.8333, 0.4367], ["Si", 0.0, 0.3333, 0.4367], ["C", 1.0, 0.5, 0.423], ["C", 0.1667, 0.8333, 0.423], ["C", 0.0, 0.0, 0.423], ["C", 0.1667, 0.3333, 0.423], ["C", 0.3333, 0.6667, 0.423], ["C", 0.3333, 0.1667, 0.423], ["C", 0.5, 0.5, 0.423], ["C", 0.6667, 0.8333, 0.423], ["C", 0.5, 1.0, 0.423], ["C", 0.6667, 0.3333, 0.423], ["C", 0.8333, 0.6667, 0.423], ["C", 0.8333, 0.1667, 0.423], ["Si", 1.0, 0.5, 0.3813], ["Si", 0.1667, 0.8333, 0.3813], ["Si", 0.0, 0.0, 0.3813], ["Si", 0.1667, 0.3333, 0.3813], ["Si", 0.3333, 0.6667, 0.3813], ["Si", 0.3333, 0.1667, 0.3813], ["Si", 0.5, 0.5, 0.3813], ["Si", 0.6667, 0.8333, 0.3813], ["Si", 0.5, 1.0, 0.3813], ["Si", 0.6667, 0.3333, 0.3813], ["Si", 0.8333, 0.6667, 0.3813], ["Si", 0.8333, 0.1667, 0.3813], ["C", 0.1667, 0.6667, 0.3675], ["C", 0.3333, 0.0, 0.3675], ["C", 0.1667, 0.1667, 0.3675], ["C", 0.3333, 0.5, 0.3675], ["C", 0.5, 0.8333, 0.3675], ["C", 0.5, 0.3333, 0.3675], ["C", 0.6667, 0.6667, 0.3675], ["C", 0.8333, 0.0, 0.3675], ["C", 0.6667, 0.1667, 0.3675], ["C", 0.8333, 0.5, 0.3675], ["C", 0.0, 0.8333, 0.3675], ["C", 0.0, 0.3333, 0.3675], ["H", 0.1667, 0.6667, 0.3439], ["H", 0.3333, 0.0, 0.3439], ["H", 0.1667, 0.1667, 0.3439], ["H", 0.3333, 0.5, 0.3439], ["H", 0.5, 0.8333, 0.3439], ["H", 0.5, 0.3333, 0.3439], ["H", 0.6667, 0.6667, 0.3439], ["H", 0.8333, 0.0, 0.3439], ["H", 0.6667, 0.1667, 0.3439], ["H", 0.8333, 0.5, 0.3439], ["H", 0.0, 0.8333, 0.3439], ["H", 0.0, 0.3333, 0.3439], ["Si", 0.9986, 0.4977, 0.9994], ["Si", 0.1682, 0.8335, 0.002], ["Si", 0.0002, 0.9965, 0.998], ["Si", 0.1634, 0.3315, 0.0], ["Si", 0.3291, 0.6627, 0.9989], ["Si", 0.3345, 0.1674, 0.9985], ["Si", 0.4984, 0.5009, 0.0002], ["Si", 0.6662, 0.832, 0.9995], ["Si", 0.5016, 0.0018, 0.001], ["Si", 0.6664, 0.3341, 0.0021], ["Si", 0.8318, 0.6646, 0.0], ["Si", 0.8321, 0.1651, 0.9987], ["C", 0.1661, 0.666, 0.0145], ["C", 0.3349, 0.002, 0.0135], ["C", 0.1666, 0.1652, 0.0121], ["C", 0.3303, 0.4974, 0.0137], ["C", 0.4991, 0.8322, 0.0126], ["C", 0.4981, 0.3329, 0.0138], ["C", 0.6656, 0.6667, 0.0139], ["C", 0.8339, 0.9986, 0.0129], ["C", 0.6674, 0.1665, 0.0145], ["C", 0.8331, 0.4994, 0.0142], ["C", 0.0005, 0.8334, 0.0142], ["C", 0.9983, 0.3311, 0.0138], ["Si", 0.1664, 0.6661, 0.0554], ["Si", 0.3337, 0.0007, 0.0554], ["Si", 0.1665, 0.1662, 0.0547], ["Si", 0.3323, 0.4994, 0.0551], ["Si", 0.4998, 0.8328, 0.0549], ["Si", 0.499, 0.333, 0.0553], ["Si", 0.6667, 0.6669, 0.0552], ["Si", 0.8337, 0.9997, 0.0547], ["Si", 0.6674, 0.1666, 0.0556], ["Si", 0.8338, 0.5003, 0.0554], ["Si", 0.9997, 0.8336, 0.0553], ["Si", 0.9995, 0.333, 0.0551], ["C", 0.1667, 0.5, 0.0691], ["C", 0.3333, 0.8333, 0.0691], ["C", 0.1667, 1.0, 0.0691], ["C", 0.3333, 0.3333, 0.0691], ["C", 0.5, 0.6667, 0.0691], ["C", 0.5, 0.1667, 0.0691], ["C", 0.6667, 0.5, 0.0691], ["C", 0.8333, 0.8333, 0.0691], ["C", 0.6667, 1.0, 0.0691], ["C", 0.8333, 0.3333, 0.0691], ["C", 0.0, 0.6667, 0.0691], ["C", 0.0, 0.1667, 0.0691], ["Si", 0.1667, 0.5, 0.1108], ["Si", 0.3333, 0.8333, 0.1108], ["Si", 0.1667, 1.0, 0.1108], ["Si", 0.3333, 0.3333, 0.1108], ["Si", 0.5, 0.6667, 0.1108], ["Si", 0.5, 0.1667, 0.1108], ["Si", 0.6667, 0.5, 0.1108], ["Si", 0.8333, 0.8333, 0.1108], ["Si", 0.6667, 1.0, 0.1108], ["Si", 0.8333, 0.3333, 0.1108], ["Si", 0.0, 0.6667, 0.1108], ["Si", 0.0, 0.1667, 0.1108], ["C", 0.1667, 0.6667, 0.1247], ["C", 0.3333, 0.0, 0.1247], ["C", 0.1667, 0.1667, 0.1247], ["C", 0.3333, 0.5, 0.1247], ["C", 0.5, 0.8333, 0.1247], ["C", 0.5, 0.3333, 0.1247], ["C", 0.6667, 0.6667, 0.1247], ["C", 0.8333, 0.0, 0.1247], ["C", 0.6667, 0.1667, 0.1247], ["C", 0.8333, 0.5, 0.1247], ["C", 0.0, 0.8333, 0.1247], ["C", 0.0, 0.3333, 0.1247], ["Si", 0.1667, 0.6667, 0.1662], ["Si", 0.3333, 0.0, 0.1662], ["Si", 0.1667, 0.1667, 0.1662], ["Si", 0.3333, 0.5, 0.1662], ["Si", 0.5, 0.8333, 0.1662], ["Si", 0.5, 0.3333, 0.1662], ["Si", 0.6667, 0.6667, 0.1662], ["Si", 0.8333, 0.0, 0.1662], ["Si", 0.6667, 0.1667, 0.1662], ["Si", 0.8333, 0.5, 0.1662], ["Si", 0.0, 0.8333, 0.1662], ["Si", 0.0, 0.3333, 0.1662], ["C", 1.0, 0.5, 0.1799], ["C", 0.1667, 0.8333, 0.1799], ["C", 0.0, 0.0, 0.1799], ["C", 0.1667, 0.3333, 0.1799], ["C", 0.3333, 0.6667, 0.1799], ["C", 0.3333, 0.1667, 0.1799], ["C", 0.5, 0.5, 0.1799], ["C", 0.6667, 0.8333, 0.1799], ["C", 0.5, 1.0, 0.1799], ["C", 0.6667, 0.3333, 0.1799], ["C", 0.8333, 0.6667, 0.1799], ["C", 0.8333, 0.1667, 0.1799], ["Si", 1.0, 0.5, 0.2216], ["Si", 0.1667, 0.8333, 0.2216], ["Si", 0.0, 0.0, 0.2216], ["Si", 0.1667, 0.3333, 0.2216], ["Si", 0.3333, 0.6667, 0.2216], ["Si", 0.3333, 0.1667, 0.2216], ["Si", 0.5, 0.5, 0.2216], ["Si", 0.6667, 0.8333, 0.2216], ["Si", 0.5, 1.0, 0.2216], ["Si", 0.6667, 0.3333, 0.2216], ["Si", 0.8333, 0.6667, 0.2216], ["Si", 0.8333, 0.1667, 0.2216], ["C", 0.1667, 0.6667, 0.2355], ["C", 0.3333, 0.0, 0.2355], ["C", 0.1667, 0.1667, 0.2355], ["C", 0.3333, 0.5, 0.2355], ["C", 0.5, 0.8333, 0.2355], ["C", 0.5, 0.3333, 0.2355], ["C", 0.6667, 0.6667, 0.2355], ["C", 0.8333, 0.0, 0.2355], ["C", 0.6667, 0.1667, 0.2355], ["C", 0.8333, 0.5, 0.2355], ["C", 0.0, 0.8333, 0.2355], ["C", 0.0, 0.3333, 0.2355], ["H", 0.1667, 0.6667, 0.259], ["H", 0.3333, 0.0, 0.259], ["H", 0.1667, 0.1667, 0.259], ["H", 0.3333, 0.5, 0.259], ["H", 0.5, 0.8333, 0.259], ["H", 0.5, 0.3333, 0.259], ["H", 0.6667, 0.6667, 0.259], ["H", 0.8333, 0.0, 0.259], ["H", 0.6667, 0.1667, 0.259], ["H", 0.8333, 0.5, 0.259], ["H", 0.0, 0.8333, 0.259], ["H", 0.0, 0.3333, 0.259], ["O", 0.1161, 0.6265, 0.7997], ["Y", 0.935, 0.4296, 0.7823], ["O", 0.6129, 0.6071, 0.7745], ["N", 0.4379, 0.7605, 0.7875], ["N", 0.3156, 0.1218, 0.8795], ["Al", 0.9847, 0.1576, 0.9458], ["N", 0.3083, 0.5867, 0.8525], ["Al", 0.6716, 0.1777, 0.9494], ["N", 0.1715, 0.1745, 0.6833], ["O", 0.6024, 0.1869, 0.9146], ["Al", 0.0097, 0.6792, 0.6641], ["O", 0.0379, 0.7341, 0.9148], ["O", 0.6705, 0.8279, 0.9622], ["N", 0.3098, 0.5141, 0.6864], ["Al", 0.6194, 0.7791, 0.777], ["Al", 0.6021, 0.1748, 0.7821], ["Al", 0.8621, 0.6476, 0.9003], ["N", 0.9948, 0.9948, 0.9586], ["O", 0.5519, 0.037, 0.8544], ["Al", 0.8035, 0.835, 0.8337], ["O", 0.2748, 0.8574, 0.8441], ["N", 0.1661, 0.4873, 0.9055], ["Y", 0.0943, 0.2886, 0.728], ["Y", 0.1308, 0.1003, 0.8476], ["O", 0.5045, 0.7116, 0.8984], ["N", 0.4756, 0.4911, 0.6427], ["Al", 0.8242, 0.821, 0.948], ["Y", 0.7064, 0.305, 0.7243], ["Al", 0.0294, 0.3111, 0.8871], ["O", 0.0178, 0.0137, 0.6394], ["Al", 0.3223, 0.8421, 0.666], ["O", 0.4972, 0.4989, 0.9647], ["Y", 0.2047, 0.9922, 0.9299], ["O", 0.4146, 0.7524, 0.7295], ["Al", 0.1526, 0.5029, 0.6636], ["O", 0.3314, 0.6721, 0.6389], ["O", 0.6926, 0.8682, 0.7417], ["N", 0.838, 0.1634, 0.64], ["Y", 0.4705, 0.8255, 0.9364], ["O", 0.8485, 0.6579, 0.6405], ["O", 0.9675, 0.7894, 0.6915], ["N", 0.5331, 0.2744, 0.763], ["O", 0.8426, 0.4671, 0.6848], ["O", 0.1633, 0.3441, 0.6384], ["O", 0.8543, 0.2979, 0.8797], ["O", 0.8424, 0.5233, 0.7493], ["Y", 0.3395, 0.1318, 0.7298], ["Al", 0.2505, 0.6001, 0.7807], ["Al", 0.6672, 0.7517, 0.8829], ["O", 0.9777, 0.8714, 0.8408], ["Y", 0.6607, 0.5048, 0.6716], ["N", 0.1412, 0.531, 0.7456], ["Al", 0.1594, 0.495, 0.9464], ["O", 0.6602, 0.3165, 0.6396], ["Al", 0.9594, 0.9677, 0.78], ["O", 0.2341, 0.438, 0.7947], ["O", 0.165, 0.8333, 0.9652], ["O", 0.4274, 0.4266, 0.8932], ["O", 0.9558, 0.0786, 0.752], ["O", 0.5108, 0.8517, 0.6798], ["O", 0.1417, 0.3249, 0.9627], ["O", 0.6573, 0.3199, 0.9661], ["Al", 0.7129, 0.3251, 0.8903], ["Al", 0.4328, 0.3099, 0.8661], ["O", 0.7533, 0.2367, 0.8051], ["N", 0.0523, 0.2634, 0.848], ["Al", 0.4214, 0.8794, 0.7573], ["O", 0.6211, 0.3587, 0.8587], ["N", 0.7797, 0.9088, 0.7994], ["O", 0.5152, 0.0153, 0.9642], ["O", 0.6909, 0.6562, 0.8514], ["Al", 0.0058, 0.6686, 0.9521], ["Y", 0.0606, 0.713, 0.7321], ["Al", 0.9966, 0.1571, 0.6631], ["O", 0.8681, 0.2572, 0.7449], ["Al", 0.778, 0.0619, 0.7522], ["O", 0.0103, 0.1652, 0.908], ["N", 0.8263, 0.1623, 0.9607], ["O", 0.9105, 0.5974, 0.8662], ["Y", 0.1415, 0.8459, 0.8033], ["N", 0.1667, 0.6735, 0.6864], ["O", 0.5219, 0.2904, 0.6934], ["Al", 0.8322, 0.8363, 0.6858], ["O", 0.1293, 0.0526, 0.7987], ["O", 0.6735, 0.1597, 0.6821], ["O", 0.9409, 0.7906, 0.7701], ["Y", 0.4582, 0.8064, 0.8366], ["O", 0.801, 0.5369, 0.807], ["N", 0.5973, 0.0481, 0.7555], ["Al", 0.3878, 0.0, 0.8723], ["N", 0.8437, 0.6741, 0.9627], ["Al", 0.3477, 0.5387, 0.8892], ["Al", 0.8404, 0.317, 0.6636], ["Y", 0.5186, 0.3668, 0.9356], ["O", 0.3294, 0.8733, 0.9026], ["O", 0.2789, 0.2819, 0.7458], ["O", 0.0055, 0.4995, 0.6393], ["Y", 0.4111, 0.3774, 0.7833], ["O", 0.3467, 0.3295, 0.8336], ["O", 0.7987, 0.7723, 0.9084], ["O", 0.7208, 0.9023, 0.8593], ["Al", 0.259, 0.6105, 0.7138], ["N", 0.0076, 0.5074, 0.962], ["O", 0.5006, 0.0056, 0.6391], ["Y", 0.7877, 0.1346, 0.8439], ["O", 0.0039, 0.3272, 0.682], ["N", 0.1656, 0.844, 0.6424], ["N", 0.3213, 0.6512, 0.9616], ["Al", 0.1913, 0.0297, 0.661], ["O", 0.3372, 0.1646, 0.9613], ["O", 0.8363, 0.0029, 0.6835], ["N", 0.6431, 0.6944, 0.6899], ["O", 0.3425, 0.0112, 0.6834], ["O", 0.6492, 0.8352, 0.6383], ["N", 0.2559, 0.8965, 0.7555], ["Al", 0.6782, 0.0042, 0.6612], ["Al", 0.3038, 0.357, 0.6663], ["Al", 0.5101, 0.1608, 0.6646], ["O", 0.349, 0.1641, 0.6388], ["Al", 0.756, 0.5317, 0.8437], ["O", 0.7311, 0.475, 0.9105], ["Al", 0.7823, 0.6127, 0.7743], ["Al", 0.2243, 0.4128, 0.8331], ["Y", 0.1491, 0.6687, 0.8776], ["Al", 0.4881, 0.6641, 0.6612], ["Al", 0.5754, 0.794, 0.7118]]}, "definitions": "The barrier for holes is the channel's valence edge less the insulator's, and that for electrons is the insulator's conduction edge less the channel's. By our own rule, the glass's valence edge passes over one filled level for every 20 anions, which in oxides usually puts it 0.2 to 0.7 eV under the highest, and with nitrogen can put it further. Its conduction edge passes over up to as many empty levels that are spread over fewer than ten atoms.", "run_times": ["r²SCAN and HSE06 on the channel's crystal (8 atoms): 8 s on 16 vCPUs (Intel Xeon).", "melt, quench and vibrations of the glass with PET-MAD, 6 runs (122 atoms): 3,334 to 5,099 s each on 4 vCPUs (AMD EPYC).", "r²SCAN relaxation of the glass in the DFT code, 6 runs (122 atoms): 118 to 398 s each on 16 vCPUs (AMD EPYC, Intel Xeon).", "levels of the glass in the DFT code, once with HSE06 and twice with dielectric-dependent PBE0, 6 runs (122 atoms): 185 to 794 s each on 16 vCPUs (AMD EPYC, Intel Xeon).", "melt and quench of the insulator on the channel with PET-MAD, 10 runs (294 atoms): 912 to 1,778 s each on 16 vCPUs (AMD EPYC, Intel Xeon).", "r²SCAN relaxation of the stack in the DFT code, 10 runs (390 atoms): 151 to 631 s each on 16 vCPUs (AMD EPYC, Intel Xeon)."]}